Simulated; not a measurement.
{"formula": "NaLiHSiB3O8", "space_group": "P2_1/c", "property": "relaxed structure and formation energy", "method": {"name": "r²SCAN", "program": "dft", "known_error": "On oxides and halides in our tests, it missed measured formation enthalpies by 0.07 eV per atom and volumes by 1% on average. Its competing phases and elements may have used any of our builds. Put on one zero, their energies agreed within 0.13 meV per atom in nine of ten, but about one magnetic run in fifty ended in another state."}, "notes": ["The hull is built from a list of measured and predicted phases of these elements, in the same method. Most of those were relaxed by a learned potential and then loosely by DFT, which in a few left the potential's cell as it was.", "A label such as B1 counts that element's sites, in the structure's order.", "Our list of phases has no other structure of this formula, so none was compared.", "The gap in r²SCAN is typically 20 to 30% too narrow, by our tests."], "values": {"formation_energy_eV_per_atom": -2.513, "energy_above_hull_meV_per_atom": 0, "cohesive_energy_eV_per_atom": 5.91, "band_gap_eV": 6.02, "gap_is_direct": true, "least_direct_gap_eV": 6.02, "density_g_per_cm3": 2.47, "volume_Å3_per_atom": 9.85, "magnetic_order": "none", "dimensions_of_bonding": 3, "is_polar": false, "nearest_neighbours_Å": {"H–O": 0.97, "B–O": 1.36, "Si–O": 1.62, "Li–O": 1.88, "Na–O": 2.25}, "neighbours": {"Na": "6 O at 2.25 to 2.71 Å [2 more O at 3.21 to 3.27 Å]", "Li": "4 O at 1.88 to 2.02 Å [LiO₄, with angles of 102, 105, 120 and 121°; 1 more O at 2.64 Å]", "H": "1 O at 0.97 Å, facing 1 O at 2.10 Å (O–H···O 174°)", "Si": "4 O (3 at 1.62 and 1 at 1.64 Å) [SiO₄ tetrahedron, angles 106 to 114°]", "B1 and B2": "4 O at 1.44 to 1.51 Å", "B3": "3 O (2 at 1.36 and 1 at 1.39 Å)", "O1 and O2": "1 B at 1.46 to 1.49 Å, 1 Si at 1.62 to 1.64 Å (B–O–Si 124 to 128°) and 1 Na at 2.25 to 2.32 Å", "O3 and O5": "1 B at 1.47 Å, 1 Si at 1.62 Å (B–O–Si 135 to 136°) and 1 Li at 1.88 to 1.91 Å", "O4 and O6": "2 B at 1.36 to 1.51 Å (117 to 120° apart) and 2 Na at 2.46 to 2.71 Å", "O7": "2 B at 1.44 Å (121° apart) and 1 Li at 1.90 Å", "O8": "1 H at 0.97 Å, 1 B at 1.39 Å and 1 Li at 2.02 Å"}, "shortest_distances_of_other_pairs_Å": {"Li–Si": 2.94, "Na–B": 3.0, "Na–Si": 3.46, "Na–Na": 3.57, "Si–Si": 3.84}, "lowest_mixture_of_other_formulas": [{"formula": "NaSiBO4", "space_group": "P2_1/c", "share_of_atoms": 0.311, "formation_energy_eV_per_atom": -2.726}, {"formula": "Li3B5O8(OH)2", "space_group": "P4_32_12", "share_of_atoms": 0.222, "formation_energy_eV_per_atom": -2.366, "structure_is_from": "the Materials Project"}, {"formula": "NaB3O3(OH)4", "space_group": "C2/c", "share_of_atoms": 0.167, "formation_energy_eV_per_atom": -1.969, "structure_is_from": "the Materials Project"}, {"formula": "LiSiBO4", "space_group": "I-4", "share_of_atoms": 0.156, "formation_energy_eV_per_atom": -2.773, "structure_is_from": "the Materials Project"}, {"formula": "NaLiB4O7", "space_group": "Fdd2", "share_of_atoms": 0.144, "formation_energy_eV_per_atom": -2.573, "structure_is_from": "the Materials Project"}], "energy_above_that_mixture_meV_per_atom": -8}, "measured": ["Measured at 298 K: a = 6.762 Å, b = 13.802 Å, c = 7.688 Å and β = 124.09° (Whitfield et al., Acta Crystallographica B, 2007; COD 2102838). The relaxed volume is 0.6% smaller. In the measured cell, the relaxed fractional coordinates put every atom within 0.24 Å of its measured place.", "Measured: volume 9.90 Å³/atom (298 K, diffraction)."], "structure": {"cell": {"a": 6.743, "b": 13.808, "c": 7.671, "beta": 124.17}, "sites": [["Na", "4e", 0.028, 0.0081, 0.2451], ["Li", "4e", 0.4587, 0.1994, 0.1296], ["H", "4e", 0.3108, 0.6146, 0.0522], ["Si", "4e", 0.0429, 0.7477, 0.706], ["B", "4e", 0.233, 0.1514, 0.6864], ["B", "4e", 0.3181, 0.6502, 0.5813], ["B", "4e", 0.464, 0.0055, 0.7155], ["O", "4e", 0.029, 0.1536, 0.7101], ["O", "4e", 0.1239, 0.6581, 0.3581], ["O", "4e", 0.1868, 0.222, 0.5235], ["O", "4e", 0.248, 0.0513, 0.6206], ["O", "4e", 0.2743, 0.7159, 0.7069], ["O", "4e", 0.3184, 0.5467, 0.644], ["O", "4e", 0.4537, 0.1734, 0.8844], ["O", "4e", 0.4679, 0.591, 0.1645]], "relaxed_in": "r²SCAN", "before_relaxation": {"source": "a measured one from the Crystallography Open Database", "space_group": "P2_1/c", "cell": {"a": 6.762, "b": 13.802, "c": 7.688, "beta": 124.09}, "sites": [["Na", "4e", 0.0267, 0.0094, 0.2456], ["Li", "4e", 0.462, 0.1995, 0.1383], ["H", "4e", 0.301, 0.6007, 0.064], ["Si", "4e", 0.0378, 0.7461, 0.7048], ["B", "4e", 0.2096, 0.1602, 0.6623], ["B", "4e", 0.308, 0.6507, 0.584], ["B", "4e", 0.471, 0.0022, 0.714], ["O", "4e", 0.0267, 0.1517, 0.7127], ["O", "4e", 0.115, 0.6584, 0.3491], ["O", "4e", 0.1843, 0.2241, 0.5105], ["O", "4e", 0.2543, 0.0506, 0.6239], ["O", "4e", 0.2673, 0.7182, 0.7102], ["O", "4e", 0.3154, 0.544, 0.648], ["O", "4e", 0.4511, 0.1725, 0.8802], ["O", "4e", 0.4701, 0.5949, 0.1638]]}}, "notes_on_the_results": {"notes": ["DFT reaches this structure both by itself and after a learned potential has taken the relaxation's first steps. No distortion of lower symmetry was looked for, except any that an order of spins or orbitals brings, so the crystal may be unstable against one.", "Through its 6 O, Na shares edges with 2 Na and 2 B, and corners with 2 Si and 6 B. Through its 4 O, Li shares corners with 2 Si and 5 B. Through its 4 O, Si shares corners with 2 Na, 2 Li and 4 B. Through their 4 O, B1 and B2 each share an edge with 1 Na, and corners with 1 Na, 2 Li, 2 Si and 2 B (B–O–B 117 to 121°). Through its 3 O, B3 shares corners with 4 Na, 1 Li and 2 B (B–O–B 117 to 120°).", "The formation energy is relative to bcc Na, bcc Li, H₂ molecules, diamond Si, α-rhombohedral B and O₂ molecules.", "The relaxed crystal is itself among the listed phases, one from the Materials Project, and the Materials Project or the COD lists a sample in its space group.", "No moments survive from a start with parallel spins.", "The band gap is direct, at Γ."]}, "run_times": {"relaxation_and_ground_state": ["The learned potential PET-MAD, first guess at the structure, which DFT may not use (60 atoms): 22 s on 4 vCPUs (AMD EPYC).", "r²SCAN single point, 3 runs (60 atoms): from 12 s (18 k-points, spin-polarised) to 27 s (90 k-points) on 16 vCPUs, summing to 60 s.", "r²SCAN relaxation, 2 runs (60 atoms): 11 s (18 k-points, 5 steps) and 12 s (12 k-points, 7 steps) on 16 vCPUs (AMD EPYC).", "r²SCAN single point with band energies, 2 runs (60 atoms, 18 k-points): 15 s (bands at 7 k-points) and 29 s (bands at 72 k-points) on 16 vCPUs (AMD EPYC).", "Together these used 35 vCPU-minutes."]}}